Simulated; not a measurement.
{"material": "Bi(0001) on TiSi₂(111) (C54 structure)", "family": "metal films on silicides and a germanide", "design": {"metal": "Bi(0001)", "substrate": "TiSi2(111)"}, "interface": "Bi(0001) on TiSi₂(111) (C54 structure)", "metal_structure": "α-arsenic", "model": "A clean film on a clean face, at 0 K. It is strained to a common cell with at least six of its atoms to a layer, and never to a smaller one or a multiple of that, even where the two lattices match, so it usually meets the face at many different sites. The work of adhesion is the work to part them, or twice the metal's surface energy if that is less. The contact angle follows from it by the Young–Dupré equation.", "method": "r²SCAN+rVV10 with PAW at 450 eV, in the DFT code. The learned potential PET-MAD searched for the face's reconstruction and the film's placing, and DFT relaxed the lowest that it found, with the ceramic's lower half held and the film's outer layers rigid. There is no dipole correction. Each material's crystal and surface energy, and an insulator's band edges, were calculated once beforehand, and aren't among this design's timed runs.", "check_against_measurements": {"summary": "No measurement of wetting was found for these crystals, so the values are unchecked. On insulating oxides and halides, the same method's changes were 0.73 J/m² off, against 0.84 for predicting none.", "properties": {}}, "known_limit": "The work to part is the strained film's, while the metal's surface energy is the unstrained one. The contact angle, the cap on the work of adhesion and any interface energy therefore mix the two, and may be biased where the strain changes the film's area by over 5%, as it does in this cell. The size of that bias wasn't calculated.", "warnings": ["There is no spin–orbit coupling, which weakens the bonds of metallic bismuth, and lowers the conduction edge of a compound of lead or bismuth."], "work_of_adhesion_J_per_m2": 0.62, "work_to_part_J_per_m2": 0.68, "work_to_part_before_sides_relax_J_per_m2": 0.8, "work_to_part_by_PET_MAD_J_per_m2": 0.47, "given_back_as_sides_relax_J_per_m2": {"film": 0.09, "ceramic": 0.03}, "contact_angle_degrees": 0, "metal_surface_energy_J_per_m2": 0.31, "ceramic_surface_energy_mean_of_both_faces_J_per_m2": 1.87, "first_layer_above_highest_ceramic_atom_angstrom": 2.22, "first_layer_to_nearest_ceramic_atom": {"Bi–Si": {"least_angstrom": 2.74, "mean_angstrom": 3.02, "film_atoms": 6, "film_atoms_near_the_least": 4, "near_means_within_angstrom": 0.35}, "Bi–Ti": {"least_angstrom": 3.13, "mean_angstrom": 3.59, "film_atoms": 6, "film_atoms_near_the_least": 4, "near_means_within_angstrom": 0.35}}, "in_the_top_angstrom_of_a_cell_of_the_bare_face": "2 Si and 1 Ti", "area_angstrom2": 112.3, "film_principal_strains": [0.0631, -0.0053], "angle_as_laid_between_film_shortest_in_plane_bond_and_face_shortest_repeat_degrees": 0.0, "k_mesh": [5, 1, 1], "crystals": ["TiSi₂ is indexed in Fddd, with a = 4.771 Å, b = 8.210 Å, c = 8.514 Å, as DFT relaxed it. It started from the Crystallography Open Database's entry 1532210, which PET-MAD relaxed first.", "Bi is indexed in R-3m, with a = 4.521 Å, c = 12.034 Å, as DFT relaxed it. It started from the Crystallography Open Database's entry 9009658, which PET-MAD relaxed first."], "structure_relaxed_by_PET_MAD": {"cell_angstrom": [[4.748, 0.0, 0.0], [1.244, 23.651, 0.0], [0.0, 0.0, 33.214]], "elements": ["Si", "Si", "Si", "Si", "Si", "Si", "Si", "Si", "Si", "Si", "Ti", "Ti", "Ti", "Ti", "Ti", "Ti", "Ti", "Ti", "Ti", "Ti", "Si", "Si", "Si", "Si", "Si", "Si", "Si", "Si", "Si", "Si", "Si", "Si", "Si", "Si", "Si", "Si", "Si", "Si", "Si", "Si", "Ti", "Ti", "Ti", "Ti", "Ti", "Ti", "Ti", "Ti", "Ti", "Ti", "Si", "Si", "Si", "Si", "Si", "Si", "Si", "Si", "Si", "Si", "Si", "Si", "Si", "Si", "Si", "Si", "Si", "Si", "Si", "Si", "Ti", "Ti", "Ti", "Ti", "Ti", "Ti", "Ti", "Ti", "Ti", "Ti", "Si", "Si", "Si", "Si", "Si", "Si", "Si", "Si", "Si", "Si", "Bi", "Bi", "Bi", "Bi", "Bi", "Bi", "Bi", "Bi", "Bi", "Bi", "Bi", "Bi", "Bi", "Bi", "Bi", "Bi", "Bi", "Bi", "Bi", "Bi", "Bi", "Bi", "Bi", "Bi", "Bi", "Bi", "Bi", "Bi", "Bi", "Bi", "Bi", "Bi", "Bi", "Bi", "Bi", "Bi"], "positions_angstrom": [[1.076, 2.64, 5.5], [2.275, 7.371, 5.5], [3.473, 12.101, 5.5], [4.672, 16.831, 5.5], [5.87, 21.561, 5.5], [2.355, 0.714, 6.138], [3.554, 5.444, 6.138], [4.752, 10.174, 6.138], [1.203, 14.905, 6.138], [2.401, 19.635, 6.138], [3.512, 2.984, 6.47], [4.711, 7.714, 6.47], [1.161, 12.444, 6.47], [2.36, 17.175, 6.47], [3.558, 21.905, 6.47], [4.685, 0.208, 7.251], [1.135, 4.938, 7.251], [2.334, 9.668, 7.251], [3.532, 14.399, 7.251], [4.731, 19.129, 7.251], [1.142, 2.415, 7.841], [2.341, 7.145, 7.841], [3.539, 11.876, 7.841], [4.738, 16.606, 7.841], [1.188, 21.336, 7.841], [3.533, 4.353, 8.609], [4.731, 9.083, 8.609], [1.182, 13.813, 8.609], [2.38, 18.543, 8.609], [3.579, 23.274, 8.609], [3.456, 1.83, 8.888], [4.654, 6.56, 8.888], [1.105, 11.29, 8.888], [2.304, 16.021, 8.888], [3.502, 20.751, 8.888], [1.099, 3.791, 9.843], [2.298, 8.522, 9.843], [3.496, 13.252, 9.843], [4.694, 17.982, 9.843], [5.893, 22.712, 9.843], [1.129, 1.25, 10.164], [2.328, 5.981, 10.164], [3.526, 10.711, 10.164], [4.725, 15.441, 10.164], [1.176, 20.171, 10.164], [3.491, 3.166, 11.084], [4.698, 7.896, 11.075], [1.133, 12.629, 11.066], [2.332, 17.354, 11.087], [3.537, 22.085, 11.09], [3.534, 0.622, 11.407], [4.738, 5.349, 11.396], [1.181, 10.09, 11.396], [2.376, 14.806, 11.39], [3.577, 19.539, 11.399], [1.158, 2.595, 12.378], [2.377, 7.322, 12.375], [3.544, 12.053, 12.365], [4.742, 16.778, 12.383], [1.209, 21.513, 12.383], [1.078, 0.1, 12.631], [2.282, 4.831, 12.63], [3.479, 9.552, 12.611], [4.67, 14.275, 12.623], [1.111, 19.017, 12.627], [3.472, 2.004, 13.411], [4.7, 6.737, 13.376], [1.109, 11.467, 13.395], [2.308, 16.168, 13.378], [3.521, 20.906, 13.407], [4.704, 4.228, 13.992], [1.159, 8.956, 13.998], [2.338, 13.658, 13.998], [3.516, 18.389, 13.999], [4.731, 23.139, 14.001], [1.108, 1.424, 14.815], [2.368, 6.133, 14.823], [3.492, 10.864, 14.765], [4.698, 15.553, 14.817], [1.179, 20.312, 14.812], [2.289, 3.672, 15.065], [3.492, 8.407, 15.059], [4.675, 13.075, 15.078], [1.077, 17.835, 15.086], [2.306, 22.599, 15.068], [3.504, 1.693, 15.771], [4.8, 6.474, 15.72], [1.149, 11.122, 15.798], [2.352, 15.924, 15.725], [3.606, 20.713, 15.778], [7.302, 34.292, 18.49], [4.083, 30.201, 18.056], [6.644, 26.312, 18.005], [4.206, 22.598, 18.12], [6.493, 18.92, 17.945], [5.458, 38.531, 17.935], [5.036, 35.932, 19.67], [6.449, 31.503, 19.652], [4.334, 27.593, 19.636], [6.643, 23.81, 19.751], [4.19, 19.995, 19.69], [7.848, 39.865, 19.451], [7.101, 36.864, 22.09], [4.52, 32.922, 22.09], [6.686, 28.98, 22.09], [4.105, 25.038, 22.09], [6.272, 21.096, 22.09], [3.69, 17.154, 22.09], [6.963, 34.236, 23.703], [4.382, 30.294, 23.703], [6.548, 26.352, 23.703], [3.967, 22.41, 23.703], [6.133, 18.468, 23.703], [4.797, 38.178, 23.703], [4.658, 35.55, 26.101], [6.825, 31.608, 26.101], [4.243, 27.666, 26.101], [6.41, 23.724, 26.101], [3.829, 19.782, 26.101], [7.24, 39.492, 26.101], [7.101, 36.864, 27.714], [4.52, 32.922, 27.714], [6.686, 28.98, 27.714], [4.105, 25.038, 27.714], [6.272, 21.096, 27.714], [3.69, 17.154, 27.714]]}, "structure_relaxed_by_DFT": {"cell_angstrom": [[4.748, 0.0, 0.0], [1.244, 23.651, 0.0], [0.0, 0.0, 33.214]], "elements": ["Si", "Si", "Si", "Si", "Si", "Si", "Si", "Si", "Si", "Si", "Ti", "Ti", "Ti", "Ti", "Ti", "Ti", "Ti", "Ti", "Ti", "Ti", "Si", "Si", "Si", "Si", "Si", "Si", "Si", "Si", "Si", "Si", "Si", "Si", "Si", "Si", "Si", "Si", "Si", "Si", "Si", "Si", "Ti", "Ti", "Ti", "Ti", "Ti", "Ti", "Ti", "Ti", "Ti", "Ti", "Si", "Si", "Si", "Si", "Si", "Si", "Si", "Si", "Si", "Si", "Si", "Si", "Si", "Si", "Si", "Si", "Si", "Si", "Si", "Si", "Ti", "Ti", "Ti", "Ti", "Ti", "Ti", "Ti", "Ti", "Ti", "Ti", "Si", "Si", "Si", "Si", "Si", "Si", "Si", "Si", "Si", "Si", "Bi", "Bi", "Bi", "Bi", "Bi", "Bi", "Bi", "Bi", "Bi", "Bi", "Bi", "Bi", "Bi", "Bi", "Bi", "Bi", "Bi", "Bi", "Bi", "Bi", "Bi", "Bi", "Bi", "Bi", "Bi", "Bi", "Bi", "Bi", "Bi", "Bi", "Bi", "Bi", "Bi", "Bi", "Bi", "Bi"], "positions_angstrom": [[1.076, 2.64, 5.5], [2.275, 7.371, 5.5], [3.473, 12.101, 5.5], [4.672, 16.831, 5.5], [5.87, 21.561, 5.5], [2.355, 0.714, 6.138], [3.554, 5.444, 6.138], [4.752, 10.174, 6.138], [1.203, 14.905, 6.138], [2.401, 19.635, 6.138], [3.512, 2.984, 6.47], [4.711, 7.714, 6.47], [1.161, 12.444, 6.47], [2.36, 17.175, 6.47], [3.558, 21.905, 6.47], [4.685, 0.208, 7.251], [1.135, 4.938, 7.251], [2.334, 9.668, 7.251], [3.532, 14.399, 7.251], [4.731, 19.129, 7.251], [1.142, 2.415, 7.841], [2.341, 7.145, 7.841], [3.539, 11.876, 7.841], [4.738, 16.606, 7.841], [1.188, 21.336, 7.841], [3.533, 4.353, 8.609], [4.731, 9.083, 8.609], [1.182, 13.813, 8.609], [2.38, 18.543, 8.609], [3.579, 23.274, 8.609], [3.456, 1.83, 8.888], [4.654, 6.56, 8.888], [1.105, 11.29, 8.888], [2.304, 16.021, 8.888], [3.502, 20.751, 8.888], [1.099, 3.791, 9.843], [2.298, 8.522, 9.843], [3.496, 13.252, 9.843], [4.694, 17.982, 9.843], [5.893, 22.712, 9.843], [1.129, 1.25, 10.164], [2.328, 5.981, 10.164], [3.526, 10.711, 10.164], [4.725, 15.441, 10.164], [1.176, 20.171, 10.164], [3.47, 3.165, 11.073], [4.677, 7.898, 11.067], [1.115, 12.627, 11.056], [2.316, 17.355, 11.072], [3.517, 22.084, 11.079], [3.517, 0.625, 11.408], [4.722, 5.35, 11.396], [1.167, 10.097, 11.401], [2.36, 14.81, 11.382], [3.566, 19.541, 11.391], [1.145, 2.595, 12.362], [2.361, 7.33, 12.354], [3.531, 12.064, 12.346], [4.732, 16.788, 12.351], [1.205, 21.516, 12.361], [1.079, 0.075, 12.642], [2.284, 4.8, 12.644], [3.489, 9.528, 12.628], [4.669, 14.264, 12.616], [1.117, 19.005, 12.624], [3.477, 2.011, 13.425], [4.696, 6.738, 13.38], [1.106, 11.475, 13.411], [2.319, 16.162, 13.384], [3.532, 20.894, 13.41], [4.685, 4.225, 13.991], [1.141, 8.942, 14.004], [2.32, 13.656, 13.985], [3.503, 18.371, 13.998], [4.714, 23.12, 13.996], [1.075, 1.423, 14.814], [2.373, 6.135, 14.836], [3.472, 10.873, 14.765], [4.673, 15.53, 14.826], [1.187, 20.277, 14.833], [2.298, 3.663, 15.074], [3.509, 8.419, 15.048], [4.702, 13.048, 15.067], [1.091, 17.799, 15.046], [2.302, 22.586, 15.061], [3.472, 1.627, 15.776], [4.824, 6.518, 15.721], [1.158, 11.088, 15.82], [2.347, 15.893, 15.735], [3.631, 20.693, 15.778], [7.235, 34.18, 18.498], [3.91, 30.066, 17.935], [6.633, 26.322, 17.959], [4.154, 22.648, 18.068], [6.334, 18.973, 17.898], [5.472, 38.462, 17.857], [4.948, 35.865, 19.607], [6.296, 31.363, 19.487], [4.301, 27.531, 19.6], [6.57, 23.814, 19.704], [3.986, 20.035, 19.634], [7.844, 39.875, 19.328], [7.119, 36.879, 21.941], [4.537, 32.937, 21.941], [6.704, 28.995, 21.941], [4.122, 25.053, 21.941], [6.289, 21.111, 21.941], [3.708, 17.17, 21.941], [6.98, 34.251, 23.553], [4.399, 30.309, 23.553], [6.566, 26.367, 23.553], [3.984, 22.425, 23.553], [6.151, 18.483, 23.553], [4.814, 38.193, 23.553], [4.676, 35.565, 25.952], [6.842, 31.623, 25.952], [4.261, 27.681, 25.952], [6.427, 23.739, 25.952], [3.846, 19.797, 25.952], [7.257, 39.507, 25.952], [7.119, 36.879, 27.565], [4.537, 32.937, 27.565], [6.704, 28.995, 27.565], [4.122, 25.053, 27.565], [6.289, 21.111, 27.565], [3.708, 17.17, 27.565]]}, "work_of_adhesion_is_capped": "The calculated work to part is larger than the metal's own work of cohesion, so the work of adhesion is the latter. The work to part is the interface's, and a margin of under about 0.1 J/m² doesn't settle which would break first.", "run_times": ["search of a film's placings with PET-MAD (126 atoms): 76 s on 16 vCPUs (AMD EPYC).", "r²SCAN+rVV10 relaxation of a slab, 5 runs (36 to 126 atoms): 85 to 519 s each on 16 vCPUs (Intel Xeon)."]}